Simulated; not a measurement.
{"material": "amorphous SiTiO₄ on 4H-SiC", "family": "amorphous insulators on GaN and silicon carbide", "design": {"channel": "4H-SiC", "host": "Si", "guest": "Ti", "share": 0.5, "nitrogen": 0}, "what": "one periodic stack of amorphous SiTiO₄ and 4H-SiC(0001), with two interfaces", "formula": "Ti17C120H24O80Si137", "method": "Quenched from the melt with the learned potential PET-MAD, and partly relaxed in r²SCAN with the channel's inner planes held. The barriers use this stack's line-up, HSE06 edges for the channel, and dielectric-dependent PBE0 edges for the vibrating glass. The channel is two mirrored halves, whose backs are capped with hydrogen and face each other across a gap.", "check_against_measurements": {"summary": "Barriers for holes were compared with 18 photoemission values from three groups, mostly of simple oxides on GaN. A change of insulator within one group's values was 0.63 eV off, against 1.03 eV for predicting no change, but among the metal oxides alone it was hardly better than predicting no change. Barriers for electrons failed the same check (1.6 eV off, no better than no change), and oxynitrides, the interface's own dipole and the other properties are unchecked.", "properties": {"barrier for holes": {"bar": "missed, with an error in a change of 0.63 eV, where 0.5 was allowed and predicting no change gives 1.03", "least_change_taken_as_resolved": "0.65 eV"}}, "failed": {"barrier for electrons": "an error in a change of 1.63 eV, against a bar of 0.50 and 1.60 for predicting no change"}}, "caveats": ["The hybrid's gaps of these glasses can miss those of real films by about 2 eV either way. Silica's is 9.9 eV against a measured 8.9 (Afanas'ev and Stesmans, 2000), and MgO's barriers on GaN are 2.3 eV for holes and 0.1 for electrons, against a measured 1.2 and 2.8 (Supardan and colleagues, 2019)."], "caution": "Some of these results are doubtful; see the notes after them.", "against_photoemission": "This very pair wasn't compared. In the check's SiO₂ on 4H-SiC, the insulator's conduction edge over the channel's valence edge is 0.13 eV above one group's measured value, and the barrier for holes is 0.88 eV above one group's measured value. This design may miss by another amount.", "quench_ps": 13.8, "barriers_ev": {"electrons": 0.631, "holes": 2.809}, "r2scan_gap_at_one_k_point_ev": 2.098, "largest_force_left_ev_angstrom": 0.121, "structure_from_learned_potential": {"lattice_angstrom": [[9.228, 5.328, 0.0], [-9.228, 5.328, 0.0], [0.0, 0.0, 47.145]], "sites_fractional": [["Si", 0.9989, 0.5022, 0.5801], ["Si", 0.1662, 0.8372, 0.5813], ["Si", 0.0016, 0.0039, 0.5809], ["Si", 0.1671, 0.3381, 0.5804], ["Si", 0.3297, 0.6673, 0.5802], ["Si", 0.3353, 0.1692, 0.5817], ["Si", 0.4968, 0.5052, 0.5808], ["Si", 0.6699, 0.8348, 0.5788], ["Si", 0.505, 0.9984, 0.5841], ["Si", 0.6698, 0.3425, 0.5837], ["Si", 0.8345, 0.6692, 0.5807], ["Si", 0.8401, 0.1687, 0.5827], ["C", 0.1651, 0.6702, 0.5675], ["C", 0.3385, 0.0024, 0.5691], ["C", 0.169, 0.1706, 0.568], ["C", 0.3323, 0.5028, 0.5668], ["C", 0.5, 0.8333, 0.568], ["C", 0.5015, 0.3375, 0.5693], ["C", 0.6672, 0.6668, 0.5673], ["C", 0.8358, 0.003, 0.5672], ["C", 0.6696, 0.1713, 0.5713], ["C", 0.8331, 0.5021, 0.5677], ["C", 0.9996, 0.8362, 0.5678], ["C", 0.9999, 0.3355, 0.5673], ["Si", 0.1663, 0.6674, 0.5277], ["Si", 0.3348, 0.0003, 0.5286], ["Si", 0.1671, 0.1673, 0.5279], ["Si", 0.3331, 0.5004, 0.5274], ["Si", 0.4995, 0.8335, 0.5279], ["Si", 0.5004, 0.3339, 0.5285], ["Si", 0.6667, 0.6664, 0.5275], ["Si", 0.8341, 0.001, 0.5276], ["Si", 0.667, 0.1677, 0.5293], ["Si", 0.8329, 0.4999, 0.5278], ["Si", 0.9997, 0.8337, 0.5278], ["Si", 0.9996, 0.3333, 0.5277], ["C", 0.1667, 0.5, 0.5146], ["C", 0.3333, 0.8333, 0.5146], ["C", 0.1667, 1.0, 0.5146], ["C", 0.3333, 0.3333, 0.5146], ["C", 0.5, 0.6667, 0.5146], ["C", 0.5, 0.1667, 0.5146], ["C", 0.6667, 0.5, 0.5146], ["C", 0.8333, 0.8333, 0.5146], ["C", 0.6667, 1.0, 0.5146], ["C", 0.8333, 0.3333, 0.5146], ["C", 0.0, 0.6667, 0.5146], ["C", 0.0, 0.1667, 0.5146], ["Si", 0.1667, 0.5, 0.4745], ["Si", 0.3333, 0.8333, 0.4745], ["Si", 0.1667, 1.0, 0.4745], ["Si", 0.3333, 0.3333, 0.4745], ["Si", 0.5, 0.6667, 0.4745], ["Si", 0.5, 0.1667, 0.4745], ["Si", 0.6667, 0.5, 0.4745], ["Si", 0.8333, 0.8333, 0.4745], ["Si", 0.6667, 1.0, 0.4745], ["Si", 0.8333, 0.3333, 0.4745], ["Si", 0.0, 0.6667, 0.4745], ["Si", 0.0, 0.1667, 0.4745], ["C", 0.1667, 0.6667, 0.4611], ["C", 0.3333, 0.0, 0.4611], ["C", 0.1667, 0.1667, 0.4611], ["C", 0.3333, 0.5, 0.4611], ["C", 0.5, 0.8333, 0.4611], ["C", 0.5, 0.3333, 0.4611], ["C", 0.6667, 0.6667, 0.4611], ["C", 0.8333, 0.0, 0.4611], ["C", 0.6667, 0.1667, 0.4611], ["C", 0.8333, 0.5, 0.4611], ["C", 0.0, 0.8333, 0.4611], ["C", 0.0, 0.3333, 0.4611], ["Si", 0.1667, 0.6667, 0.421], ["Si", 0.3333, 0.0, 0.421], ["Si", 0.1667, 0.1667, 0.421], ["Si", 0.3333, 0.5, 0.421], ["Si", 0.5, 0.8333, 0.421], ["Si", 0.5, 0.3333, 0.421], ["Si", 0.6667, 0.6667, 0.421], ["Si", 0.8333, 0.0, 0.421], ["Si", 0.6667, 0.1667, 0.421], ["Si", 0.8333, 0.5, 0.421], ["Si", 0.0, 0.8333, 0.421], ["Si", 0.0, 0.3333, 0.421], ["C", 1.0, 0.5, 0.4078], ["C", 0.1667, 0.8333, 0.4078], ["C", 0.0, 0.0, 0.4078], ["C", 0.1667, 0.3333, 0.4078], ["C", 0.3333, 0.6667, 0.4078], ["C", 0.3333, 0.1667, 0.4078], ["C", 0.5, 0.5, 0.4078], ["C", 0.6667, 0.8333, 0.4078], ["C", 0.5, 1.0, 0.4078], ["C", 0.6667, 0.3333, 0.4078], ["C", 0.8333, 0.6667, 0.4078], ["C", 0.8333, 0.1667, 0.4078], ["Si", 1.0, 0.5, 0.3676], ["Si", 0.1667, 0.8333, 0.3676], ["Si", 0.0, 0.0, 0.3676], ["Si", 0.1667, 0.3333, 0.3676], ["Si", 0.3333, 0.6667, 0.3676], ["Si", 0.3333, 0.1667, 0.3676], ["Si", 0.5, 0.5, 0.3676], ["Si", 0.6667, 0.8333, 0.3676], ["Si", 0.5, 1.0, 0.3676], ["Si", 0.6667, 0.3333, 0.3676], ["Si", 0.8333, 0.6667, 0.3676], ["Si", 0.8333, 0.1667, 0.3676], ["C", 0.1667, 0.6667, 0.3543], ["C", 0.3333, 0.0, 0.3543], ["C", 0.1667, 0.1667, 0.3543], ["C", 0.3333, 0.5, 0.3543], ["C", 0.5, 0.8333, 0.3543], ["C", 0.5, 0.3333, 0.3543], ["C", 0.6667, 0.6667, 0.3543], ["C", 0.8333, 0.0, 0.3543], ["C", 0.6667, 0.1667, 0.3543], ["C", 0.8333, 0.5, 0.3543], ["C", 0.0, 0.8333, 0.3543], ["C", 0.0, 0.3333, 0.3543], ["H", 0.1667, 0.6667, 0.3316], ["H", 0.3333, 0.0, 0.3316], ["H", 0.1667, 0.1667, 0.3316], ["H", 0.3333, 0.5, 0.3316], ["H", 0.5, 0.8333, 0.3316], ["H", 0.5, 0.3333, 0.3316], ["H", 0.6667, 0.6667, 0.3316], ["H", 0.8333, 0.0, 0.3316], ["H", 0.6667, 0.1667, 0.3316], ["H", 0.8333, 0.5, 0.3316], ["H", 0.0, 0.8333, 0.3316], ["H", 0.0, 0.3333, 0.3316], ["Si", 0.0033, 0.5074, 0.9996], ["Si", 0.1659, 0.8383, 0.0024], ["Si", 0.9968, 0.0039, 0.0007], ["Si", 0.1681, 0.3372, 0.0001], ["Si", 0.3312, 0.6728, 0.0008], ["Si", 0.3333, 0.1725, 0.9995], ["Si", 0.4999, 0.5035, 0.0012], ["Si", 0.6635, 0.834, 0.0013], ["Si", 0.5058, 0.0033, 0.9985], ["Si", 0.6643, 0.3321, 0.999], ["Si", 0.8318, 0.6733, 0.9994], ["Si", 0.8304, 0.1701, 0.9986], ["C", 0.1659, 0.6703, 0.015], ["C", 0.3374, 0.0062, 0.0119], ["C", 0.1658, 0.1692, 0.0135], ["C", 0.3327, 0.5052, 0.0136], ["C", 0.4984, 0.836, 0.0135], ["C", 0.5009, 0.336, 0.0134], ["C", 0.6654, 0.6686, 0.014], ["C", 0.8302, 0.004, 0.0134], ["C", 0.6669, 0.1694, 0.0134], ["C", 0.8322, 0.5029, 0.0113], ["C", 0.9985, 0.8375, 0.0139], ["C", 0.9995, 0.3365, 0.0116], ["Si", 0.1664, 0.6667, 0.0542], ["Si", 0.3349, 0.0018, 0.0529], ["Si", 0.1666, 0.167, 0.0534], ["Si", 0.3331, 0.5011, 0.0535], ["Si", 0.4996, 0.834, 0.0535], ["Si", 0.5004, 0.3335, 0.0533], ["Si", 0.6665, 0.6668, 0.0537], ["Si", 0.8327, 0.0011, 0.0534], ["Si", 0.6666, 0.1669, 0.0532], ["Si", 0.833, 0.5004, 0.0526], ["Si", 0.9994, 0.8339, 0.0537], ["Si", 0.9997, 0.3337, 0.0528], ["C", 0.1667, 0.5, 0.0666], ["C", 0.3333, 0.8333, 0.0666], ["C", 0.1667, 1.0, 0.0666], ["C", 0.3333, 0.3333, 0.0666], ["C", 0.5, 0.6667, 0.0666], ["C", 0.5, 0.1667, 0.0666], ["C", 0.6667, 0.5, 0.0666], ["C", 0.8333, 0.8333, 0.0666], ["C", 0.6667, 1.0, 0.0666], ["C", 0.8333, 0.3333, 0.0666], ["C", 0.0, 0.6667, 0.0666], ["C", 0.0, 0.1667, 0.0666], ["Si", 0.1667, 0.5, 0.1068], ["Si", 0.3333, 0.8333, 0.1068], ["Si", 0.1667, 1.0, 0.1068], ["Si", 0.3333, 0.3333, 0.1068], ["Si", 0.5, 0.6667, 0.1068], ["Si", 0.5, 0.1667, 0.1068], ["Si", 0.6667, 0.5, 0.1068], ["Si", 0.8333, 0.8333, 0.1068], ["Si", 0.6667, 1.0, 0.1068], ["Si", 0.8333, 0.3333, 0.1068], ["Si", 0.0, 0.6667, 0.1068], ["Si", 0.0, 0.1667, 0.1068], ["C", 0.1667, 0.6667, 0.1202], ["C", 0.3333, 0.0, 0.1202], ["C", 0.1667, 0.1667, 0.1202], ["C", 0.3333, 0.5, 0.1202], ["C", 0.5, 0.8333, 0.1202], ["C", 0.5, 0.3333, 0.1202], ["C", 0.6667, 0.6667, 0.1202], ["C", 0.8333, 0.0, 0.1202], ["C", 0.6667, 0.1667, 0.1202], ["C", 0.8333, 0.5, 0.1202], ["C", 0.0, 0.8333, 0.1202], ["C", 0.0, 0.3333, 0.1202], ["Si", 0.1667, 0.6667, 0.1602], ["Si", 0.3333, 0.0, 0.1602], ["Si", 0.1667, 0.1667, 0.1602], ["Si", 0.3333, 0.5, 0.1602], ["Si", 0.5, 0.8333, 0.1602], ["Si", 0.5, 0.3333, 0.1602], ["Si", 0.6667, 0.6667, 0.1602], ["Si", 0.8333, 0.0, 0.1602], ["Si", 0.6667, 0.1667, 0.1602], ["Si", 0.8333, 0.5, 0.1602], ["Si", 0.0, 0.8333, 0.1602], ["Si", 0.0, 0.3333, 0.1602], ["C", 1.0, 0.5, 0.1735], ["C", 0.1667, 0.8333, 0.1735], ["C", 0.0, 0.0, 0.1735], ["C", 0.1667, 0.3333, 0.1735], ["C", 0.3333, 0.6667, 0.1735], ["C", 0.3333, 0.1667, 0.1735], ["C", 0.5, 0.5, 0.1735], ["C", 0.6667, 0.8333, 0.1735], ["C", 0.5, 1.0, 0.1735], ["C", 0.6667, 0.3333, 0.1735], ["C", 0.8333, 0.6667, 0.1735], ["C", 0.8333, 0.1667, 0.1735], ["Si", 1.0, 0.5, 0.2136], ["Si", 0.1667, 0.8333, 0.2136], ["Si", 0.0, 0.0, 0.2136], ["Si", 0.1667, 0.3333, 0.2136], ["Si", 0.3333, 0.6667, 0.2136], ["Si", 0.3333, 0.1667, 0.2136], ["Si", 0.5, 0.5, 0.2136], ["Si", 0.6667, 0.8333, 0.2136], ["Si", 0.5, 1.0, 0.2136], ["Si", 0.6667, 0.3333, 0.2136], ["Si", 0.8333, 0.6667, 0.2136], ["Si", 0.8333, 0.1667, 0.2136], ["C", 0.1667, 0.6667, 0.227], ["C", 0.3333, 0.0, 0.227], ["C", 0.1667, 0.1667, 0.227], ["C", 0.3333, 0.5, 0.227], ["C", 0.5, 0.8333, 0.227], ["C", 0.5, 0.3333, 0.227], ["C", 0.6667, 0.6667, 0.227], ["C", 0.8333, 0.0, 0.227], ["C", 0.6667, 0.1667, 0.227], ["C", 0.8333, 0.5, 0.227], ["C", 0.0, 0.8333, 0.227], ["C", 0.0, 0.3333, 0.227], ["H", 0.1667, 0.6667, 0.2497], ["H", 0.3333, 0.0, 0.2497], ["H", 0.1667, 0.1667, 0.2497], ["H", 0.3333, 0.5, 0.2497], ["H", 0.5, 0.8333, 0.2497], ["H", 0.5, 0.3333, 0.2497], ["H", 0.6667, 0.6667, 0.2497], ["H", 0.8333, 0.0, 0.2497], ["H", 0.6667, 0.1667, 0.2497], ["H", 0.8333, 0.5, 0.2497], ["H", 0.0, 0.8333, 0.2497], ["H", 0.0, 0.3333, 0.2497], ["Ti", 0.4142, 0.5272, 0.8955], ["O", 0.601, 0.5905, 0.8853], ["O", 0.6809, 0.3772, 0.6187], ["O", 0.5083, 0.714, 0.6565], ["Ti", 0.8535, 0.8532, 0.9434], ["O", 0.485, 0.5178, 0.6149], ["O", 0.5306, 0.7537, 0.7984], ["O", 0.4195, 0.5467, 0.7584], ["Ti", 0.6835, 0.1862, 0.9404], ["Ti", 0.1518, 0.5043, 0.6333], ["Ti", 0.683, 0.4694, 0.7493], ["O", 0.5198, 0.8424, 0.7479], ["O", 0.1139, 0.7603, 0.7094], ["Si", 0.8541, 0.4504, 0.8894], ["Si", 0.1612, 0.7932, 0.787], ["O", 0.5512, 1.0, 0.9121], ["O", 0.2219, 0.3678, 0.7138], ["O", 0.3591, 0.0525, 0.8699], ["Ti", 0.6118, 0.896, 0.641], ["O", 0.0604, 0.2835, 0.8346], ["O", 0.8477, 0.5475, 0.6662], ["O", 0.6112, 0.5569, 0.8305], ["O", 0.7846, 0.2317, 0.824], ["O", 0.3115, 0.7635, 0.8646], ["Si", 0.4836, 0.8582, 0.7807], ["O", 0.7599, 0.4716, 0.8644], ["O", 0.992, 0.8568, 0.9205], ["O", 0.8878, 0.5788, 0.9122], ["O", 0.9936, 0.36, 0.7867], ["O", 0.1643, 0.7257, 0.9207], ["O", 0.8259, 0.6957, 0.9655], ["O", 0.8502, 0.1462, 0.7458], ["Si", 0.0261, 0.7389, 0.9075], ["O", 0.8642, 0.1597, 0.6165], ["O", 0.2888, 0.4456, 0.8661], ["O", 0.5066, 0.1877, 0.8245], ["O", 0.5232, 0.978, 0.6185], ["O", 0.2218, 0.0438, 0.7257], ["O", 0.576, 0.0117, 0.8497], ["Si", 0.8818, 0.0373, 0.7651], ["O", 0.087, 0.0514, 0.6654], ["O", 0.2592, 0.9601, 0.6676], ["Si", 0.2032, 0.4016, 0.6813], ["Si", 0.398, 0.1893, 0.8491], ["O", 0.3509, 0.4279, 0.6646], ["O", 0.1925, 0.3421, 0.9657], ["O", 0.7411, 0.3467, 0.7617], ["Ti", 0.13, 0.9318, 0.6948], ["O", 0.6588, 0.8248, 0.9668], ["O", 0.0334, 0.5374, 0.9651], ["O", 0.1896, 0.9568, 0.7814], ["Ti", 0.3567, 0.3797, 0.7394], ["O", 0.5737, 0.0221, 0.7931], ["O", 0.7772, 0.997, 0.6622], ["Si", 0.3382, 0.3467, 0.9529], ["O", 0.3279, 0.1626, 0.6165], ["O", 0.1588, 0.851, 0.6155], ["O", 0.1008, 0.7242, 0.818], ["Si", 0.017, 0.6347, 0.7308], ["O", 0.0148, 0.013, 0.6157], ["Si", 0.9316, 0.2386, 0.812], ["Ti", 0.9003, 0.3314, 0.7534], ["O", 0.524, 0.3838, 0.7277], ["O", 0.0105, 0.4798, 0.7289], ["O", 0.4415, 0.6906, 0.9142], ["O", 0.0453, 0.6868, 0.7636], ["O", 0.6561, 0.3067, 0.9639], ["O", 0.9185, 0.8214, 0.6903], ["O", 0.7724, 0.3009, 0.9082], ["Ti", 0.4439, 0.945, 0.8771], ["O", 0.3278, 0.4452, 0.8122], ["O", 0.3041, 0.2386, 0.7659], ["O", 0.6818, 0.8368, 0.6132], ["O", 0.3135, 0.7978, 0.7838], ["O", 0.3344, 0.1996, 0.9649], ["O", 0.7369, 0.8913, 0.9185], ["Ti", 0.1887, 0.01, 0.6368], ["O", 0.1643, 0.8259, 0.9681], ["O", 0.7756, 0.8691, 0.7591], ["O", 0.8417, 0.5892, 0.7255], ["O", 0.0007, 0.503, 0.6152], ["Si", 0.1901, 0.0699, 0.7582], ["O", 0.348, 0.3727, 0.9196], ["Ti", 0.122, 0.6739, 0.8541], ["O", 0.0381, 0.0645, 0.7568], ["Si", 0.623, 0.4943, 0.861], ["O", 0.3054, 0.6517, 0.6148], ["O", 0.2582, 0.2005, 0.8386], ["O", 0.638, 0.6725, 0.7123], ["Si", 0.1706, 0.6904, 0.9537], ["O", 0.977, 0.0008, 0.9663], ["Si", 0.7555, 0.5257, 0.6379], ["Ti", 0.5091, 0.5742, 0.8009], ["O", 0.8295, 0.6595, 0.6155], ["O", 0.4818, 0.4872, 0.9667], ["Si", 0.6118, 0.1165, 0.8221], ["O", 0.0053, 0.4956, 0.8722], ["O", 0.0523, 0.2778, 0.6667], ["O", 0.6366, 0.5564, 0.6573], ["O", 0.3177, 0.691, 0.9656], ["Si", 0.4872, 0.5571, 0.6482], ["Ti", 0.6033, 0.7272, 0.7459], ["Ti", 0.9554, 0.108, 0.6464], ["O", 0.884, 0.0809, 0.7983], ["Si", 0.2323, 0.3407, 0.8382], ["O", 0.1648, 0.3559, 0.6149], ["Ti", 0.5683, 0.854, 0.9333], ["Ti", 0.7787, 0.6484, 0.6913], ["O", 0.0623, 0.7761, 0.8743], ["O", 0.6532, 0.584, 0.7733], ["O", 0.1912, 0.5425, 0.6713], ["O", 0.5328, 0.0047, 0.9639], ["O", 0.4861, 0.335, 0.8675], ["O", 0.8183, 0.1779, 0.9633]]}, "structure_after_r2scan": {"lattice_angstrom": [[9.228, 5.328, 0.0], [-9.228, 5.328, 0.0], [0.0, 0.0, 47.145]], "sites_fractional": [["Si", 0.9991, 0.4992, 0.58], ["Si", 0.1651, 0.8322, 0.5807], ["Si", 0.0007, 0.9996, 0.5804], ["Si", 0.1673, 0.337, 0.5804], ["Si", 0.3314, 0.6664, 0.5799], ["Si", 0.3326, 0.1638, 0.5825], ["Si", 0.4968, 0.5001, 0.5805], ["Si", 0.6682, 0.8305, 0.5789], ["Si", 0.5036, 0.9944, 0.5839], ["Si", 0.6689, 0.3366, 0.5827], ["Si", 0.8331, 0.6647, 0.5805], ["Si", 0.8401, 0.164, 0.5829], ["C", 0.1653, 0.6667, 0.5672], ["C", 0.337, 0.9988, 0.5692], ["C", 0.1682, 0.1685, 0.5684], ["C", 0.3331, 0.5009, 0.5669], ["C", 0.5005, 0.8315, 0.5676], ["C", 0.4997, 0.3321, 0.5693], ["C", 0.6664, 0.6633, 0.5673], ["C", 0.8344, 0.9986, 0.5673], ["C", 0.6694, 0.1669, 0.5712], ["C", 0.833, 0.4988, 0.5675], ["C", 0.9988, 0.8323, 0.5676], ["C", 0.9992, 0.3322, 0.5676], ["Si", 0.1663, 0.6668, 0.5276], ["Si", 0.3347, 0.9998, 0.5286], ["Si", 0.1671, 0.1673, 0.5281], ["Si", 0.3332, 0.5001, 0.5274], ["Si", 0.4996, 0.8331, 0.5277], ["Si", 0.4997, 0.3326, 0.5285], ["Si", 0.6666, 0.6659, 0.5275], ["Si", 0.8338, 0.0002, 0.5276], ["Si", 0.6671, 0.1667, 0.5292], ["Si", 0.8331, 0.4995, 0.5277], ["Si", 0.9994, 0.8329, 0.5277], ["Si", 0.9993, 0.3326, 0.5278], ["C", 0.1667, 0.5, 0.5146], ["C", 0.3333, 0.8333, 0.5146], ["C", 0.1667, 1.0, 0.5146], ["C", 0.3333, 0.3333, 0.5146], ["C", 0.5, 0.6667, 0.5146], ["C", 0.5, 0.1667, 0.5146], ["C", 0.6667, 0.5, 0.5146], ["C", 0.8333, 0.8333, 0.5146], ["C", 0.6667, 1.0, 0.5146], ["C", 0.8333, 0.3333, 0.5146], ["C", 0.0, 0.6667, 0.5146], ["C", 0.0, 0.1667, 0.5146], ["Si", 0.1667, 0.5, 0.4745], ["Si", 0.3333, 0.8333, 0.4745], ["Si", 0.1667, 1.0, 0.4745], ["Si", 0.3333, 0.3333, 0.4745], ["Si", 0.5, 0.6667, 0.4745], ["Si", 0.5, 0.1667, 0.4745], ["Si", 0.6667, 0.5, 0.4745], ["Si", 0.8333, 0.8333, 0.4745], ["Si", 0.6667, 1.0, 0.4745], ["Si", 0.8333, 0.3333, 0.4745], ["Si", 0.0, 0.6667, 0.4745], ["Si", 0.0, 0.1667, 0.4745], ["C", 0.1667, 0.6667, 0.4611], ["C", 0.3333, 0.0, 0.4611], ["C", 0.1667, 0.1667, 0.4611], ["C", 0.3333, 0.5, 0.4611], ["C", 0.5, 0.8333, 0.4611], ["C", 0.5, 0.3333, 0.4611], ["C", 0.6667, 0.6667, 0.4611], ["C", 0.8333, 0.0, 0.4611], ["C", 0.6667, 0.1667, 0.4611], ["C", 0.8333, 0.5, 0.4611], ["C", 0.0, 0.8333, 0.4611], ["C", 0.0, 0.3333, 0.4611], ["Si", 0.1667, 0.6667, 0.421], ["Si", 0.3333, 0.0, 0.421], ["Si", 0.1667, 0.1667, 0.421], ["Si", 0.3333, 0.5, 0.421], ["Si", 0.5, 0.8333, 0.421], ["Si", 0.5, 0.3333, 0.421], ["Si", 0.6667, 0.6667, 0.421], ["Si", 0.8333, 0.0, 0.421], ["Si", 0.6667, 0.1667, 0.421], ["Si", 0.8333, 0.5, 0.421], ["Si", 0.0, 0.8333, 0.421], ["Si", 0.0, 0.3333, 0.421], ["C", 1.0, 0.5, 0.4078], ["C", 0.1667, 0.8333, 0.4078], ["C", 0.0, 0.0, 0.4078], ["C", 0.1667, 0.3333, 0.4078], ["C", 0.3333, 0.6667, 0.4078], ["C", 0.3333, 0.1667, 0.4078], ["C", 0.5, 0.5, 0.4078], ["C", 0.6667, 0.8333, 0.4078], ["C", 0.5, 1.0, 0.4078], ["C", 0.6667, 0.3333, 0.4078], ["C", 0.8333, 0.6667, 0.4078], ["C", 0.8333, 0.1667, 0.4078], ["Si", 1.0, 0.5, 0.3676], ["Si", 0.1667, 0.8333, 0.3676], ["Si", 0.0, 0.0, 0.3676], ["Si", 0.1667, 0.3333, 0.3676], ["Si", 0.3333, 0.6667, 0.3676], ["Si", 0.3333, 0.1667, 0.3676], ["Si", 0.5, 0.5, 0.3676], ["Si", 0.6667, 0.8333, 0.3676], ["Si", 0.5, 1.0, 0.3676], ["Si", 0.6667, 0.3333, 0.3676], ["Si", 0.8333, 0.6667, 0.3676], ["Si", 0.8333, 0.1667, 0.3676], ["C", 0.1667, 0.6667, 0.3543], ["C", 0.3333, 0.0, 0.3543], ["C", 0.1667, 0.1667, 0.3543], ["C", 0.3333, 0.5, 0.3543], ["C", 0.5, 0.8333, 0.3543], ["C", 0.5, 0.3333, 0.3543], ["C", 0.6667, 0.6667, 0.3543], ["C", 0.8333, 0.0, 0.3543], ["C", 0.6667, 0.1667, 0.3543], ["C", 0.8333, 0.5, 0.3543], ["C", 0.0, 0.8333, 0.3543], ["C", 0.0, 0.3333, 0.3543], ["H", 0.1667, 0.6667, 0.3316], ["H", 0.3333, 0.0, 0.3316], ["H", 0.1667, 0.1667, 0.3316], ["H", 0.3333, 0.5, 0.3316], ["H", 0.5, 0.8333, 0.3316], ["H", 0.5, 0.3333, 0.3316], ["H", 0.6667, 0.6667, 0.3316], ["H", 0.8333, 0.0, 0.3316], ["H", 0.6667, 0.1667, 0.3316], ["H", 0.8333, 0.5, 0.3316], ["H", 0.0, 0.8333, 0.3316], ["H", 0.0, 0.3333, 0.3316], ["Si", 0.004, 0.5051, 0.0], ["Si", 0.1664, 0.8351, 0.0017], ["Si", 0.9961, 0.9995, 0.9997], ["Si", 0.168, 0.3341, 0.9999], ["Si", 0.3327, 0.6708, 0.0005], ["Si", 0.3328, 0.1686, 0.0006], ["Si", 0.4985, 0.4997, 0.0005], ["Si", 0.6635, 0.8329, 0.0002], ["Si", 0.5035, 0.006, 0.9991], ["Si", 0.6671, 0.334, 0.0003], ["Si", 0.8318, 0.669, 0.9999], ["Si", 0.8316, 0.1682, 0.9998], ["C", 0.1675, 0.6688, 0.0148], ["C", 0.3348, 0.0029, 0.0127], ["C", 0.1641, 0.1659, 0.0134], ["C", 0.333, 0.5034, 0.0132], ["C", 0.4993, 0.8365, 0.0128], ["C", 0.501, 0.3347, 0.0137], ["C", 0.6645, 0.6665, 0.0133], ["C", 0.8308, 0.001, 0.013], ["C", 0.6676, 0.1691, 0.0141], ["C", 0.8346, 0.5024, 0.0123], ["C", 0.9991, 0.8348, 0.0134], ["C", 0.0009, 0.3351, 0.012], ["Si", 0.1668, 0.6667, 0.054], ["Si", 0.334, 0.0008, 0.0532], ["Si", 0.1657, 0.166, 0.0533], ["Si", 0.3332, 0.5008, 0.0533], ["Si", 0.4998, 0.834, 0.0532], ["Si", 0.5005, 0.3335, 0.0535], ["Si", 0.666, 0.6662, 0.0534], ["Si", 0.8327, 0.0002, 0.0532], ["Si", 0.6666, 0.1667, 0.0536], ["Si", 0.8336, 0.5004, 0.053], ["Si", 0.9997, 0.8336, 0.0534], ["Si", 0.0002, 0.3335, 0.0529], ["C", 0.1667, 0.5, 0.0666], ["C", 0.3333, 0.8333, 0.0666], ["C", 0.1667, 1.0, 0.0666], ["C", 0.3333, 0.3333, 0.0666], ["C", 0.5, 0.6667, 0.0666], ["C", 0.5, 0.1667, 0.0666], ["C", 0.6667, 0.5, 0.0666], ["C", 0.8333, 0.8333, 0.0666], ["C", 0.6667, 1.0, 0.0666], ["C", 0.8333, 0.3333, 0.0666], ["C", 0.0, 0.6667, 0.0666], ["C", 0.0, 0.1667, 0.0666], ["Si", 0.1667, 0.5, 0.1068], ["Si", 0.3333, 0.8333, 0.1068], ["Si", 0.1667, 1.0, 0.1068], ["Si", 0.3333, 0.3333, 0.1068], ["Si", 0.5, 0.6667, 0.1068], ["Si", 0.5, 0.1667, 0.1068], ["Si", 0.6667, 0.5, 0.1068], ["Si", 0.8333, 0.8333, 0.1068], ["Si", 0.6667, 1.0, 0.1068], ["Si", 0.8333, 0.3333, 0.1068], ["Si", 0.0, 0.6667, 0.1068], ["Si", 0.0, 0.1667, 0.1068], ["C", 0.1667, 0.6667, 0.1202], ["C", 0.3333, 0.0, 0.1202], ["C", 0.1667, 0.1667, 0.1202], ["C", 0.3333, 0.5, 0.1202], ["C", 0.5, 0.8333, 0.1202], ["C", 0.5, 0.3333, 0.1202], ["C", 0.6667, 0.6667, 0.1202], ["C", 0.8333, 0.0, 0.1202], ["C", 0.6667, 0.1667, 0.1202], ["C", 0.8333, 0.5, 0.1202], ["C", 0.0, 0.8333, 0.1202], ["C", 0.0, 0.3333, 0.1202], ["Si", 0.1667, 0.6667, 0.1602], ["Si", 0.3333, 0.0, 0.1602], ["Si", 0.1667, 0.1667, 0.1602], ["Si", 0.3333, 0.5, 0.1602], ["Si", 0.5, 0.8333, 0.1602], ["Si", 0.5, 0.3333, 0.1602], ["Si", 0.6667, 0.6667, 0.1602], ["Si", 0.8333, 0.0, 0.1602], ["Si", 0.6667, 0.1667, 0.1602], ["Si", 0.8333, 0.5, 0.1602], ["Si", 0.0, 0.8333, 0.1602], ["Si", 0.0, 0.3333, 0.1602], ["C", 1.0, 0.5, 0.1735], ["C", 0.1667, 0.8333, 0.1735], ["C", 0.0, 0.0, 0.1735], ["C", 0.1667, 0.3333, 0.1735], ["C", 0.3333, 0.6667, 0.1735], ["C", 0.3333, 0.1667, 0.1735], ["C", 0.5, 0.5, 0.1735], ["C", 0.6667, 0.8333, 0.1735], ["C", 0.5, 1.0, 0.1735], ["C", 0.6667, 0.3333, 0.1735], ["C", 0.8333, 0.6667, 0.1735], ["C", 0.8333, 0.1667, 0.1735], ["Si", 1.0, 0.5, 0.2136], ["Si", 0.1667, 0.8333, 0.2136], ["Si", 0.0, 0.0, 0.2136], ["Si", 0.1667, 0.3333, 0.2136], ["Si", 0.3333, 0.6667, 0.2136], ["Si", 0.3333, 0.1667, 0.2136], ["Si", 0.5, 0.5, 0.2136], ["Si", 0.6667, 0.8333, 0.2136], ["Si", 0.5, 1.0, 0.2136], ["Si", 0.6667, 0.3333, 0.2136], ["Si", 0.8333, 0.6667, 0.2136], ["Si", 0.8333, 0.1667, 0.2136], ["C", 0.1667, 0.6667, 0.227], ["C", 0.3333, 0.0, 0.227], ["C", 0.1667, 0.1667, 0.227], ["C", 0.3333, 0.5, 0.227], ["C", 0.5, 0.8333, 0.227], ["C", 0.5, 0.3333, 0.227], ["C", 0.6667, 0.6667, 0.227], ["C", 0.8333, 0.0, 0.227], ["C", 0.6667, 0.1667, 0.227], ["C", 0.8333, 0.5, 0.227], ["C", 0.0, 0.8333, 0.227], ["C", 0.0, 0.3333, 0.227], ["H", 0.1667, 0.6667, 0.2497], ["H", 0.3333, 0.0, 0.2497], ["H", 0.1667, 0.1667, 0.2497], ["H", 0.3333, 0.5, 0.2497], ["H", 0.5, 0.8333, 0.2497], ["H", 0.5, 0.3333, 0.2497], ["H", 0.6667, 0.6667, 0.2497], ["H", 0.8333, 0.0, 0.2497], ["H", 0.6667, 0.1667, 0.2497], ["H", 0.8333, 0.5, 0.2497], ["H", 0.0, 0.8333, 0.2497], ["H", 0.0, 0.3333, 0.2497], ["Ti", 0.3835, 0.4604, 0.8922], ["O", 0.5657, 0.5263, 0.8793], ["O", 0.681, 0.365, 0.6177], ["O", 0.4963, 0.6833, 0.6572], ["Ti", 0.8557, 0.8296, 0.9424], ["O", 0.4845, 0.5047, 0.6147], ["O", 0.5097, 0.667, 0.7984], ["O", 0.4036, 0.4726, 0.7567], ["Ti", 0.6795, 0.1836, 0.9454], ["Ti", 0.1599, 0.5112, 0.6331], ["Ti", 0.6688, 0.3945, 0.7468], ["O", 0.518, 0.7746, 0.7497], ["O", 0.0958, 0.7, 0.7069], ["Si", 0.8329, 0.4032, 0.8897], ["Si", 0.1506, 0.724, 0.7852], ["O", 0.5095, 0.9043, 0.9122], ["O", 0.2167, 0.3123, 0.7114], ["O", 0.3258, 0.9747, 0.8715], ["Ti", 0.5855, 0.8679, 0.6409], ["O", 0.0233, 0.1921, 0.8337], ["O", 0.8506, 0.528, 0.6642], ["O", 0.5679, 0.4507, 0.8264], ["O", 0.7489, 0.1513, 0.8255], ["O", 0.2783, 0.6804, 0.8635], ["Si", 0.4624, 0.7741, 0.7818], ["O", 0.7398, 0.4209, 0.8641], ["O", 0.9857, 0.8226, 0.9184], ["O", 0.8777, 0.5387, 0.9115], ["O", 0.959, 0.2845, 0.7877], ["O", 0.1588, 0.7016, 0.9197], ["O", 0.8239, 0.6794, 0.9654], ["O", 0.8653, 0.0848, 0.7437], ["Si", 0.0136, 0.6995, 0.9058], ["O", 0.8677, 0.1511, 0.6167], ["O", 0.2522, 0.3664, 0.8639], ["O", 0.4741, 0.1055, 0.8258], ["O", 0.5174, 0.9694, 0.6183], ["O", 0.1829, 0.984, 0.7262], ["O", 0.5418, 0.93, 0.8522], ["Si", 0.8771, 0.9714, 0.7657], ["O", 0.0522, 0.9794, 0.665], ["O", 0.2547, 0.933, 0.6682], ["Si", 0.1976, 0.3551, 0.6793], ["Si", 0.3692, 0.1119, 0.8507], ["O", 0.351, 0.3941, 0.6637], ["O", 0.1912, 0.3332, 0.9653], ["O", 0.7248, 0.2666, 0.757], ["Ti", 0.1099, 0.8773, 0.694], ["O", 0.6571, 0.8222, 0.9656], ["O", 0.0343, 0.5316, 0.9655], ["O", 0.2026, 0.8945, 0.7796], ["Ti", 0.349, 0.3121, 0.7361], ["O", 0.5358, 0.9332, 0.796], ["O", 0.7487, 0.9728, 0.6616], ["Si", 0.334, 0.3306, 0.953], ["O", 0.3186, 0.1478, 0.6172], ["O", 0.1541, 0.8354, 0.6152], ["O", 0.0829, 0.6602, 0.8159], ["Si", 0.0048, 0.5734, 0.7289], ["O", 0.0106, 0.0009, 0.6153], ["Si", 0.8926, 0.1575, 0.812], ["Ti", 0.8931, 0.2636, 0.7519], ["O", 0.5172, 0.3209, 0.7233], ["O", 0.005, 0.4208, 0.7288], ["O", 0.4077, 0.6152, 0.9123], ["O", 0.03, 0.629, 0.7615], ["O", 0.6708, 0.3233, 0.9653], ["O", 0.8983, 0.777, 0.6959], ["O", 0.7435, 0.2564, 0.9086], ["Ti", 0.4033, 0.8599, 0.8787], ["O", 0.2855, 0.3587, 0.8095], ["O", 0.3145, 0.1786, 0.7641], ["O", 0.6732, 0.8262, 0.6135], ["O", 0.2897, 0.7031, 0.7817], ["O", 0.3345, 0.1888, 0.9661], ["O", 0.7151, 0.8075, 0.9154], ["Ti", 0.1843, 0.9876, 0.6377], ["O", 0.1687, 0.8197, 0.9672], ["O", 0.7843, 0.8047, 0.7565], ["O", 0.8273, 0.5197, 0.7236], ["O", 0.0039, 0.5012, 0.6151], ["Si", 0.1859, 0.0107, 0.7602], ["O", 0.3371, 0.3248, 0.9194], ["Ti", 0.0931, 0.6072, 0.8527], ["O", 0.0433, 0.0143, 0.7691], ["Si", 0.5902, 0.4177, 0.8589], ["O", 0.315, 0.6603, 0.6148], ["O", 0.233, 0.1254, 0.8388], ["O", 0.6181, 0.6065, 0.7126], ["Si", 0.1717, 0.6816, 0.9533], ["O", 0.9748, 0.9848, 0.9651], ["Si", 0.7565, 0.5125, 0.6365], ["Ti", 0.4696, 0.4792, 0.7978], ["O", 0.8263, 0.6507, 0.6153], ["O", 0.4764, 0.4779, 0.9657], ["Si", 0.5769, 0.032, 0.8244], ["O", 0.9788, 0.4345, 0.8722], ["O", 0.0503, 0.2217, 0.6662], ["O", 0.6353, 0.5331, 0.6568], ["O", 0.3208, 0.6843, 0.9647], ["Si", 0.4843, 0.5317, 0.6482], ["Ti", 0.6026, 0.6606, 0.7471], ["Ti", 0.9298, 0.0673, 0.6453], ["O", 0.833, 0.0005, 0.7971], ["Si", 0.197, 0.2584, 0.8367], ["O", 0.169, 0.3659, 0.615], ["Ti", 0.5494, 0.7777, 0.9301], ["Ti", 0.7703, 0.6013, 0.692], ["O", 0.0432, 0.7203, 0.872], ["O", 0.6366, 0.5079, 0.771], ["O", 0.1769, 0.4931, 0.6715], ["O", 0.5242, 0.026, 0.9645], ["O", 0.4637, 0.2581, 0.8688], ["O", 0.8211, 0.174, 0.9648]]}, "definitions": "The barrier for holes is the channel's valence edge less the insulator's, and that for electrons is the insulator's conduction edge less the channel's. By our own rule, the glass's valence edge passes over one filled level for every 20 anions, which in oxides usually puts it 0.2 to 0.7 eV under the highest, and with nitrogen can put it further. Its conduction edge passes over up to as many empty levels that are spread over fewer than ten atoms.", "notes_on_the_results": {"known_limit": "Against 12 measured cases on GaN and SiC, ten of this method's conduction edges were within about 0.8 eV, as often high as low. MgO's was about 3 eV too low, and that of an oxide of Al and Ti 1.5 eV too high. So a change in the barrier for electrons between insulators was no better than predicting none. "}, "run_times": ["r²SCAN and HSE06 on the channel's crystal (8 atoms): 8 s on 16 vCPUs (Intel Xeon).", "melt, quench and vibrations of the glass with PET-MAD, 6 runs (108 atoms): 1,523 to 1,794 s each on 4 vCPUs (AMD EPYC).", "r²SCAN relaxation of the glass in the DFT code, 6 runs (108 atoms): 120 to 545 s each on 16 vCPUs (AMD EPYC, Intel Xeon).", "levels of the glass in the DFT code, once with HSE06 and twice with dielectric-dependent PBE0, 6 runs (108 atoms): 301 to 599 s each on 16 vCPUs (AMD EPYC, Intel Xeon).", "melt and quench of the insulator on the channel with PET-MAD, 10 runs (282 atoms): 758 to 1,489 s each on 16 vCPUs (AMD EPYC, Intel Xeon).", "r²SCAN relaxation of the stack in the DFT code, 10 runs (378 atoms): 157 to 323 s each on 16 vCPUs (AMD EPYC, Intel Xeon)."]}